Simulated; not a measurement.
{"formula": "K6HgSe4", "space_group": "P6_3mc", "property": "surface energy and band edges", "of": {"face": "(1 0 -1 1)", "terminations": ["half a plane of K, with KSe2 at 0.46 Å beneath it as cut", "half a plane of K, with Se at 1.35 Å beneath it as cut"]}, "method": {"name": "r²SCAN+rVV10 on a slab, with HSE06 for the band edges that are marked so", "program": "dft", "known_error": "We haven't tested such a face's values against measurement."}, "notes": ["The cut leaves half of one plane on each side, and a face that ends in a whole plane can have very different values.", "The cut breaks 11.4 K–Se (3.18 to 3.57 Å) and 0.8 Hg–Se (2.71 Å) bonds per nm², for the two new faces together.", "The slab's two sides differ, so its energy and stress are their means, and any pair of numbers is in the order of the terminations.", "The slab is bare and stoichiometric. A learned potential (PET-OMat) chose its cut and starting positions, from which r²SCAN+rVV10 relaxed it, with its middle held. A reconstruction may have been missed.", "The values leave out spin–orbit coupling.", "The remaining notes are on the crystal's structure and ground state.", "The gap in r²SCAN+rVV10 is typically 20 to 30% too narrow, by our tests."], "caution": "Some of these results are doubtful; see the notes after them.", "structure": {"cell": {"a": 10.352, "c": 7.795}, "sites": [["K", "6c", 0.1495, 0.8505, 0], ["K", "6c", 0.4754, 0.5246, 0.3227], ["Hg", "2b", "1/3", "2/3", 0.6974], ["Se", "2b", "1/3", "2/3", 0.0481], ["Se", "6c", 0.1893, 0.8107, 0.5937]], "relaxed_in": "r²SCAN+rVV10", "starting_structure": "a calculated one from the Materials Project", "slab": {"atoms": 132, "thickness_A": 17.6, "surface_cell": {"a": 12.96, "b": 19.55, "gamma": 76.1}}}, "values": {"mean_surface_energy_J_per_m2": 0.43, "ionisation_energy_eV": null, "electron_affinity_eV": null, "mean_tensile_surface_stress_averaged_over_directions_N_per_m": 0.1, "outer_atoms_move_out_from_slab_middle_A": [{"K": 0.29}, {"K": -0.08}]}, "ground_state": {"method": "r²SCAN+rVV10", "program": "dft", "energy_above_hull_meV_per_atom": 0, "magnetic_order": "none"}, "notes_on_the_results": {"notes": ["Once relaxed, the slab seems to have an electric field inside, which tilts its levels from one face to the other. So its levels are unreliable, and aren't given as values.", "Relaxing moves K atoms by up to 1.3 Å, so the values are of a face that has rearranged, and may no longer end as it was cut.", "Another cut of this face, which the learned potential puts about as low or lower, wasn't calculated to the end or failed a check."]}, "run_times": {"this_property": ["The learned potential PET-OMat, first guess at the structure, which DFT may not use (22 atoms): 7 s on 4 vCPUs (Intel Xeon).", "The learned potential PET-OMat, screening and relaxations of candidate slabs, 4 runs (at most 128 atoms): from 72 s (1 face) to 5.4 min (12 faces) on 16 vCPUs, summing to 9.9 min.", "r²SCAN+rVV10 relaxation in a fixed cell, 6 runs (cell with vacuum): from 19 s (44 atoms, 3 k-points, 4 steps) to 6.9 min (88 atoms, 2 k-points, 7 steps) on 16 vCPUs, summing to 18 min.", "r²SCAN+rVV10 single point, 19 runs: from 17 s (44 atoms, 6 k-points, cell with vacuum) to 13 min (44 atoms, 180 k-points) on 16 vCPUs, summing to 54 min.", "r²SCAN+rVV10 single point, 3 runs (22 atoms): from 33 s (18 k-points) to 52 s (30 k-points) on 4 vCPUs (Intel Xeon), summing to 2.2 min.", "r²SCAN+rVV10 single point with band energies, 3 runs (6 k-points, cell with vacuum): from 2.1 min (66 atoms, bands at 14 k-points) to 13 min (132 atoms, bands at 10 k-points) on 16 vCPUs (Intel Xeon), summing to 19 min.", "r²SCAN+rVV10 single point with band energies, 2 runs (22 atoms, bands at 1 k-point): 25 s (12 k-points) and 38 s (3×3×3 k-mesh) on 4 vCPUs (Intel Xeon).", "HSE06 single point (22 atoms, 3×3×3 k-mesh): 51 s on 32 vCPUs (Intel Xeon).", "HSE06 single point, 3 runs (cell with vacuum): from 1.9 min (44 atoms, 2 k-points) to 13 min (88 atoms, 2 k-points) on 16 vCPUs (Intel Xeon), summing to 19 min.", "Together these used 33 vCPU-hours.", "These runs were for 5 cuts of its faces together."]}}